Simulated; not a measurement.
{"formula": "CaZrFe4Si4", "space_group": "P4/mmm", "property": "magnetic ground state among collinear orders", "method": {"name": "r²SCAN", "program": "dft", "known_error": "On metals of V to Ni other than oxides and halides in our tests, it told rightly whether a magnet has a net moment or is an antiferromagnet in 82 of 96, made strong magnets' net moments 14% too large on average, and gave moments to 13 of 22 that have no magnetic order. Its competing phases and elements may have used any of our builds. Put on one zero, their energies agreed within 0.13 meV per atom in nine of ten, but about one magnetic run in fifty ended in another state."}, "notes": ["The moments are spins alone, and a site's is that within a sphere whose radius is about 0.4 of its atom's shortest bond.", "A label such as Si1 counts that element's sites, in the structure's order.", "The polarisation is averaged over about 0.1 eV.", "Moments that are too large can reverse the polarisation's sign, as they do in iron.", "r²SCAN puts the magnetic metals Cr, Fe and Co too low in energy beside many of their compounds, so one that has been made can seem unstable, most of all where that element is among its competing phases.", "In our tests r²SCAN made most magnetic metals' net moments too large, a few by over half. A weak moment can be several times too large, and even a large one may not be real."], "caution": "Some of these results are doubtful; see the notes after them.", "structure": {"cell": {"a": 3.777, "c": 10.511}, "sites": [["Ca", "1a", 0, 0, 0], ["Zr", "1d", 0.5, 0.5, 0.5], ["Fe", "4i", 0, 0.5, 0.2553], ["Si", "2g", 0, 0, 0.3902], ["Si", "2h", 0.5, 0.5, 0.1169]], "relaxed_in": "r²SCAN", "starting_structure": "a calculated one, made by putting other elements into a structure from the Materials Project or the Crystallography Open Database and relaxing it with the learned potential PET-OMat"}, "values": {"magnetic_order": "ferromagnetic", "kind_of_order_is_decided_in_this_method": true, "net_moment_μB_per_formula_unit": 9.81, "magnetisation_T": 0.76, "site_moments_μB": {"Zr": 0.08, "Fe": 2.52, "Si1": -0.06, "Si2": -0.07}, "spin_polarisation_at_fermi_level_percent": 1, "list_of_orders": [{"order": "parallel spins", "energy_meV_per_magnetic_atom": 0}, {"order": "spins opposed in none of the Fe–Fe pairs at 2.67 Å, none at 5.15 Å and all at 5.37 Å", "energy_meV_per_magnetic_atom": 7.4}, {"order": "spins opposed in none of the Fe–Fe pairs at 2.67 Å, all at 5.15 Å and none at 5.37 Å", "energy_meV_per_magnetic_atom": 13.7}, {"order": "spins opposed in none of the Fe–Fe pairs at 2.67 Å, all at 5.15 Å and all at 5.37 Å", "energy_meV_per_magnetic_atom": 25}, {"order": "spins opposed in all of the Fe–Fe pairs at 2.67 Å, none at 5.15 Å and all at 5.37 Å", "energy_meV_per_magnetic_atom": 174}]}, "ground_state": {"method": "r²SCAN", "program": "dft", "energy_above_hull_meV_per_atom": 32}, "notes_on_the_results": {"notes": ["By their coarse meshes of k-points, the list's energies can be several meV off.", "This is the lowest state found from 18 collinear starts. The list's distances and energies, per Fe, are from rougher runs with fewer k-points, on the structure relaxed from parallel spins. With the two compared states relaxed and with the full k-points, the best other state lies 5.5 meV per Fe higher. The best other state turns over less often than the simplest orders do, as with two layers up and two down, or unevenly, as with one spin in four. Against parallel spins, the lowest of the simplest lies at +25 meV per Fe in the rougher runs. The list leaves out further states, from +116 up."]}}